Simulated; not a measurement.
{"formula": "CsRb2KCl4", "space_group": "P2/m", "property": "refractive index and optical absorption", "method": {"name": "r²SCAN+rVV10 by independent particles, moved to HSE06's gap, without excitons, local fields, phonons or spin–orbit coupling", "program": "dft", "known_error": "In our tests on 54 crystals with direct gaps over 1.2 eV, it missed the refractive index measured below the gap by 3% on average, while Abbe numbers were about a quarter too high, and absorption near the edge was often only half the measured."}, "notes": ["The onsets rest on HSE06's gap, which is too narrow in such halides, and leave out excitons, which lower a real edge and so take back part of that error. In our tests on five, that gap lay from 1.5 eV under the measured edge of absorption to 0.3 above it.", "The remaining notes are on the crystal's structure and ground state.", "The gap of a halide in r²SCAN+rVV10 is typically 25 to 35% too narrow, by our tests."], "values": {"refractive_index_at_long_wavelengths": 1.55, "electronic_permittivity": 2.41, "refractive_index_at_589_nm": 1.57, "birefringence_at_long_wavelengths": 0.001, "birefringence_at_589_nm": 0.001, "abbe_number": 50, "onset_of_direct_absorption_at_1_per_μm_eV": 6.29, "onset_above_band_gap_eV": 0.04, "onset_of_direct_absorption_at_10_per_μm_eV": 7.09, "direct_absorption_at_589_nm_per_μm": 0, "efficiency_of_an_ideal_solar_cell_0.5_μm_thick_by_direct_absorption_percent": 0.0}, "structure": {"cell": {"a": 8.042, "b": 4.643, "c": 8.094, "beta": 109.34}, "sites": [["Cs", "1a", 0, 0, 0], ["Rb", "1e", 0.5, 0.5, 0], ["Rb", "1g", 0.5, 0, 0.5], ["K", "1f", 0, 0.5, 0.5], ["Cl", "2m", 0.247, 0, 0.7363], ["Cl", "2n", 0.2566, 0.5, 0.2663]], "relaxed_in": "r²SCAN+rVV10", "starting_structure": "a calculated one from the Alexandria database"}, "ground_state": {"method": "r²SCAN+rVV10", "program": "dft", "energy_above_hull_meV_per_atom": 28, "magnetic_order": "none"}, "notes_on_the_results": {"notes": ["Every transition is moved up by 0.82 eV, which makes the least direct gap 6.25 eV, as in HSE06. That is also its band gap.", "The transition across r²SCAN+rVV10's least direct gap, at Γ, is allowed: its Kane energy 2|p|²/m is 2.69 eV, as a mean over polarisations. That is summed over the 2 transitions within about 0.03 eV of the lowest. Another strong transition lies only 0.04 eV higher, and isn't counted.", "The polarisations' onsets lie close together: their spread, from where one reaches 1 per μm to where all do, is 0.03 eV.", "Up to 13 eV, the mean ε₂, smoothed by 0.1 eV, has peaks of 3.1 at 9.1 eV and 3.2 at 11.3 eV."]}, "run_times": {"this_property": ["HSE06 single point with band energies (8 atoms, 16 k-points, bands at 1 k-point): 14 s on 16 vCPUs (Intel Xeon).", "r²SCAN+rVV10 single point with independent-particle optics (8 atoms, 54 k-points, 81 bands, k·p interpolation between the k-points): 21 s on 4 vCPUs (AMD EPYC).", "r²SCAN+rVV10 single point with independent-particle optics (8 atoms, 54 k-points, 1 k-point for the optics, 27 empty bands): 16 s on 4 vCPUs (AMD EPYC).", "Together these used 6.2 vCPU-minutes."]}}